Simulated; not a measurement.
{"formula": "CsCuTc2O8", "space_group": "P-3", "property": "relaxed structure and formation energy", "method": {"name": "r²SCAN", "program": "dft", "known_error": "On oxides and halides in our tests, it missed measured formation enthalpies by 0.07 eV per atom and volumes by 1% on average. Its competing phases and elements may have used any of our builds. Put on one zero, their energies agreed within 0.13 meV per atom in nine of ten, but about one magnetic run in fifty ended in another state."}, "notes": ["A learned potential took the relaxation's first steps, and DFT finished it. No distortion of lower symmetry was looked for, except any that an order of spins or orbitals brings, so the crystal may be unstable against one.", "The hull is built from a list of measured and predicted phases of these elements, in the same method. Most of those were relaxed by a learned potential and then loosely by DFT, which in a few left the potential's cell as it was.", "In our tests the cohesive energies of 22 transition metals missed by 0.4 eV per atom on average, and a compound carries its elements' errors in proportion.", "The density takes Tc's mass number as 98.", "A label such as O1 counts that element's sites, in the structure's order.", "The formation energy is relative to bcc Cs, fcc Cu, hcp Tc and O₂ molecules.", "Our list of phases has no other structure of this formula, so none was compared.", "r²SCAN binds monovalent Cu in oxides too weakly against divalent Cu and the metal, by about 0.1 eV for each Cu atom in our test against measurement. So it makes Cu₂O unstable against CuO and Cu, though the real one is stable.", "Technetium has no stable isotope, so this crystal is radioactive.", "r²SCAN puts Cu's and Ag's filled d levels too high, so such a compound's gap is typically 0.8 to 1.5 eV too narrow, and can close."], "structure": {"cell": {"a": 5.409, "c": 8.341}, "sites": [["Cs", "1a", 0, 0, 0], ["Cu", "1b", 0, 0, 0.5], ["Tc", "2d", "1/3", "2/3", 0.2899], ["O", "2d", "1/3", "2/3", 0.0837], ["O", "6g", 0.0637, 0.3375, 0.3549]], "relaxed_in": "r²SCAN", "before_relaxation": {"source": "a calculated one from the Alexandria database", "space_group": "P-3", "cell": {"a": 5.545, "c": 8.54}, "sites": [["Cs", "1a", 0, 0, 0], ["Cu", "1b", 0, 0, 0.5], ["Tc", "2d", "1/3", "2/3", 0.2901], ["O", "2d", "1/3", "2/3", 0.0854], ["O", "6g", 0.0761, 0.3362, 0.3552]]}}, "values": {"formation_energy_eV_per_atom": -1.565, "energy_above_hull_meV_per_atom": 9, "cohesive_energy_eV_per_atom": 4.88, "band_gap_eV": 1.05, "gap_is_direct": false, "least_direct_gap_eV": 1.15, "density_g_per_cm3": 4.09, "volume_Å3_per_atom": 17.61, "magnetic_order": "none", "dimensions_of_bonding": 3, "is_polar": false, "nearest_neighbours_Å": {"Tc–O": 1.72, "Cu–O": 2.07, "Cs–O": 3.2}, "neighbours": {"Cs": "12 O (6 at 3.20 and 6 at 3.40 Å)", "Cu": "6 O at 2.07 Å [CuO₆ octahedron]", "Tc": "4 O (1 at 1.72 and 3 at 1.73 Å) [TcO₄ tetrahedron]", "O1": "1 Tc at 1.72 Å and 3 Cs at 3.20 Å", "O2": "1 Tc at 1.73 Å, 1 Cu at 2.07 Å (Tc–O–Cu 141°) and 1 Cs at 3.40 Å"}, "shortest_distances_of_other_pairs_Å": {"Cu–Tc": 3.58, "Cs–Tc": 3.95}, "lowest_mixture_of_other_formulas": [{"formula": "CsTcO4", "space_group": "Pnma", "share_of_atoms": 0.5, "formation_energy_eV_per_atom": -1.86, "structure_is_from": "the Materials Project"}, {"formula": "CuTcO4", "space_group": "Cmcm", "share_of_atoms": 0.5, "formation_energy_eV_per_atom": -1.288, "structure_is_from": "Alexandria"}], "energy_above_that_mixture_meV_per_atom": 9}, "notes_on_the_results": {"notes": ["Through its 6 O, Cu shares corners with 6 Tc. Through its 4 O, Tc shares corners with 3 Cu. That count leaves out Cs.", "No moments survive from a start with parallel spins.", "The band gap is indirect, from L to a point near k = (0.66, −0.32, 0.2). The least direct gap lies at a point near k = (0.61, −0.22, 0.17). Here k is in the reciprocal axes of the conventional cell."]}, "run_times": {"relaxation_and_ground_state": ["The learned potential PET-MAD, first guess at the structure, which DFT may not use (12 atoms): 17 s on 4 vCPUs (Intel Xeon).", "r²SCAN single point, 2 runs (12 atoms): 10 s (48 k-points, spin-polarised) and 14 s (192 k-points) on 4 vCPUs.", "r²SCAN relaxation (12 atoms, 48 k-points, 7 steps): 8 s on 4 vCPUs (AMD EPYC).", "r²SCAN single point with band energies, 3 runs (12 atoms, 48 k-points): from 7 s (bands at 53 k-points) to 16 s (bands at 57 k-points) on 4 vCPUs, summing to 30 s.", "Together these used 5.3 vCPU-minutes."]}}